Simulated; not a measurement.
{"formula": "Si3N4", "space_group": "P31c", "property": "point defect", "of": {"defect": "Li on Si's site", "site": ["Si", "6c", 0.082, 0.5125, 0]}, "method": {"name": "HSE06 supercell at one k-point, with the atoms relaxed from where r²SCAN left them after a search in PBEsol, and corrected for its size, with r²SCAN's changes of energy in a larger supercell of 168 atoms", "program": "VASP 6.6.1, with our DFT code for the band gap and the permittivities, and pydefect 0.10.1 for the correction", "known_error": "This sort of defect wasn't checked systematically, but donors' levels deeper than 0.1 eV were 0.3 eV from measured ones on average, and anion vacancies' 0.5 eV; it binds localised holes less deeply than our study in r²SCAN, by up to 2 eV in the widest gaps; those tests had no larger supercell and no relaxation in the hybrid. This method failed a later check on impurities of many sorts, though it would have passed without the cases in Ge. It missed 11 of 52 measured levels, and we allowed at most a fifth. With each missed one put at a band edge, it was off by 17% of the gap on average, and a guess of mid-gap by 24%. That leaves out 54 more, which it hadn't settled or hadn't been run for. Of the 33 in hosts other than Ge it missed 2, and was off by 9%, against that guess's 24%."}, "notes": ["The remaining notes are on the crystal's structure and ground state.", "The gap in r²SCAN is typically 20 to 30% too narrow, by our tests."], "caution": "Some of these results are doubtful; see the notes after them.", "values": {"host_band_gap_eV": 6.13, "stable_charges": null, "transition_levels": [{"charges": "+3/0", "above_valence_band_eV": null, "below_conduction_band_eV": null}, {"charges": "0/-1", "above_valence_band_eV": 0.99, "below_conduction_band_eV": 5.15}, {"charges": "-1/-3", "above_valence_band_eV": 2.7, "below_conduction_band_eV": 3.44}]}, "structure": {"cell": {"a": 7.752, "c": 5.62}, "sites": [["Si", "6c", 0.082, 0.5125, 0], ["Si", "6c", 0.0863, 0.8329, 0.2921], ["N", "2a", 0, 0, 0.2927], ["N", "2b", "1/3", "2/3", 0.9444], ["N", "6c", 0.0034, 0.6852, 0.0386], ["N", "6c", 0.0455, 0.3902, 0.2727]], "relaxed_in": "r²SCAN", "starting_structure": "a calculated one from the Materials Project"}, "ground_state": {"method": "r²SCAN", "program": "our DFT code", "energy_above_hull_meV_per_atom": 0, "magnetic_order": "none"}, "notes_on_the_results": {"notes": ["Charges from +3 to −3 were calculated, in a supercell of 84 atoms whose images lie 9.6 Å apart. There, at one mean-value k-point, away from Γ, VASP relaxed 88 defect structures with PBEsol, and then, with r²SCAN, the best at each charge that the defect held. A relaxation stops, often at its first step in the second functional, once it is predicted to gain under 4 meV more in the first or 8 meV in the second, and that gain is counted. One that runs out of steps may have up to 50 meV left. The size correction (after Kumagai and Oba) uses a static permittivity of 7.6 to 7.8 by axis. Each of two sites of Si had its own search through the charges. The numbers here are for the site Si1, on which the defect costs least in r²SCAN, to within 0.05 eV, at a charge of 0.", "VASP then relaxed the perfect cell and eight of the defect's structures in HSE06, on the same lattice. The perfect cell's atoms moved by up to 0.01 Å, which gained 0.00 eV, and the defect's structures were given the same moves beforehand. The valence-band top is the perfect cell's highest level, moved by r²SCAN's step from its k-point to the true top, and the gap of 6.1 eV is HSE06's by our DFT code.", "The study in r²SCAN has these doubts. The closed shell at a charge of +1 came out unstable beside a stable open one, from whose structure it wasn't started. So a lower form or spin of it may have been missed, and its energy and levels aren't settled. By this method a hole also traps itself in the perfect crystal, by perhaps 0.29 eV, so no more than the rest of its depth binds it to the defect. The hybrid started only from its structures, so a level beside a charge of +1 isn't settled here either.", "With r²SCAN, VASP also relaxed the states that are stable or nearly so in a larger supercell, of 168 atoms whose images lie 13.4 Å apart, and corrected them likewise. That changed their energies by +0.15 eV at +3, +0.01 eV at +2, +0.04 eV at +1, −0.01 eV at 0, +0.01 eV at −1, 0.00 eV at −2 and −0.08 eV at −3. HSE06 wasn't run in that cell, and its energies at those charges are given the same changes. A still larger cell might move a level by up to as much again, either way.", "As the Fermi level rises through the gap, the defect's charge seems to go from +3 to 0, then −1, then −3. (+3/0) isn't settled, and came out 0.12 eV above the valence-band top and 6.02 eV below the conduction-band bottom. It takes more than one electron at once (negative U), and there the charge +2 lies 0.15 eV higher and +1 lies 0.75 eV higher. (0/−1) lies 0.99 eV above the valence-band top and 5.15 eV below the conduction-band bottom. (−1/−3) lies 2.70 eV above the valence-band top and 3.44 eV below the conduction-band bottom. It takes more than one electron at once (negative U), and there the charge −2 lies 0.24 eV higher.", "Counting from the valence-band top, the study from r²SCAN's energies, in the same gap, has (+3/+2) at 0.08 eV; (+2/0) at 0.18 eV; (0/−1) at 1.14 eV; (−1/−2) unsettled at 2.34 eV; (−2/−3) at 2.88 eV. That study's energy at a charge of −2 isn't plain r²SCAN's, whose self-interaction tends to spread a carrier. The trapped hole's energy is taken from its orbital, as calculated in the same structure without that carrier. Not all of that study's levels are settled.", "At a charge of −3, it has 4 N at 1.88 to 1.93 Å, where Si had 4 N at 1.74 Å. At a charge of −1, it has 3 N at 1.86 to 2.05 Å, where Si had 4 N at 1.74 Å (of which 1 N is now 3.71 Å away), and lies 1.1 Å off the site, and one N atom has moved 0.9 Å away from the defect's site, and two N have formed a bond of 1.50 Å. At a charge of 0, with one unpaired electron and 71% of the atoms' spin on one N, it has 3 N at 1.87 to 2.05 Å, where Si had 4 N at 1.74 Å (of which 1 N is now 3.85 Å away), and lies 1.2 Å off the site, and one N atom has moved 1.0 Å away from the defect's site, and two N have formed a bond of 1.50 Å. At a charge of +3, it has 3 N at 1.94 to 2.15 Å, where Si had 4 N at 1.74 Å (of which 3 N are now 2.49 to 3.21 Å away), and lies 2.1 Å off the site, and one N atom has moved 1.6 Å off its site, and two N have formed a bond of 1.12 Å.", "At a charge of +1 it can rearrange, but the best such structure that was found misses being stable by 0.75 eV where it comes nearest: it has 4 N at 1.75 to 2.07 Å, where Si had 4 N at 1.74 Å, and lies 0.4 Å off the site, and one N atom has moved 1.3 Å off its site, and two N have formed a bond of 1.28 Å.", "The defect's own relaxation in HSE06 gained 0.09 eV at +3, 0.04 eV at +2, 0.07 eV at +1, 0.14 eV at 0, 0.01 eV at −1, 0.01 eV at −2 and 0.01 eV at −3. With self-interaction taken out, the study in r²SCAN traps a hole 2.88 eV from the valence-band top, at a charge of −2. Methods can differ by half an eV or more on such a carrier, even on one structure.", "The following capture's numbers are only for information, and aren't settled, since one of its two states isn't counted as stable. At a charge of −1 the defect can capture an electron from the conduction-band bottom, which frees 3.20 eV. The atoms then move, by 5.7 amu^½ Å in mass-weighted distance, and give 3.47 eV to phonons, which is more than that, so it gives off no light. By the forces that set off that motion, the phonons' mean energy is 43 meV, and so the Huang–Rhys factor is 81. The two states' parabolas cross 0.01 eV up, which is the classical barrier to capture without light. Any error in HSE06's gap passes into these energies. This capture is at the level (−1/−2), 2.93 eV above the valence-band top and 3.20 eV below the conduction-band bottom. That isn't among the levels above, since the state at a charge of −2 misses being stable by 0.24 eV where it comes nearest. In that state, with one unpaired electron and 68% of the atoms' spin on one N, it has 4 N at 1.84 to 2.14 Å, where Si had 4 N at 1.74 Å.", "That near the valence-band top, and at so high a charge, (+3/0) may not lie in the gap at all, given the error of the correction for the cell's size.", "The levels on the other site are only for information, and are from r²SCAN's energies in the first supercell, counted from HSE06's valence-band top. On Si2 it costs 0.28 eV less in mid-gap, and has (+1/0) at 0.67 eV; (0/−1) at 1.22 eV; (−1/−2) at 1.85 eV; (−2/−3) at 2.55 eV.", "At a charge of +3 it has moved so far that it is really an interstitial beside a vacancy. This Li has no valence electron left to give once the defect's charge is −3, so at −1 and +3 the further holes are on the host's atoms. Only the nearest neighbours are listed, so longer bonds may be left out. An element's sites are numbered in the order in which the structure lists them.", "HSE06 often makes so wide a gap too narrow, by a few tenths of an eV or, in the widest, by over 2 eV, so levels may lie further from one edge or both than is given, and one just inside the true gap may be missed.", "Another form of this crystal is 3 meV per atom lower, so this one may be unstable to a distortion that this supercell can't hold.", "This defect has no settled list of stable charges in r²SCAN, HSE06 or DD-RSH-CAM, so the functionals aren't compared on those, or on whether it has donor or acceptor levels. Of the levels that can be compared, (0/−1) differs most: r²SCAN, HSE06 and DD-RSH-CAM put it 19%, 16% and 24% of the way up their gaps, and differ by 8% of the gap. Levels that aren't settled in r²SCAN, HSE06 or DD-RSH-CAM are left out of this comparison, and the functionals may differ more on those. These results aren't independent: each hybrid starts from r²SCAN's structures and spins and tries no other charge, and r²SCAN takes HSE06's band edges.", "Across a series of dopants on Si's site in this crystal, r²SCAN, HSE06 and DD-RSH-CAM mostly agree on the trend of the levels that all three give as values. Among 11 dopants, 38 pairs of those levels have the same charges and lie at least 5% of the gap apart in some functional, and all three put 37 of these pairs in the same order. That leaves out any level that one of them doesn't settle, on which they may agree less. On whether a dopant can turn positive, negative, both or neither anywhere in the gap, they agree for 6 of the 7 whose stable charges all three give."]}, "run_times": {"this_property": ["Our DFT code, r²SCAN single point (28 atoms, 36 k-points): 8 s on 4 vCPUs (AMD EPYC).", "Our DFT code, HSE06 single point with band energies (28 atoms, 24 k-points, bands at 1 k-point): 51 s on 16 vCPUs (AMD EPYC).", "Our DFT code, r²SCAN single point with band energies (28 atoms, 80 k-points, bands at 4 k-points): 10 s on 4 vCPUs (AMD EPYC).", "Our DFT code, r²SCAN DFPT Γ-point phonons, permittivity and Born charges with their ground state (28 atoms, 36 k-points, further k-points of its own for the field's response): 52 s on 16 vCPUs (AMD EPYC).", "pydefect, finite-size charge corrections, 112 runs: 2 to 4 s each on 4 vCPUs, summing to 4.5 min.", "Its runs, timed or not, include those on the perfect crystal, and the semilocal search for the defect's structures."]}}